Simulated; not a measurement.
{"formula": "Li2AgSn", "space_group": "F-43m", "property": "surface energy and work function", "of": {"face": "(1 0 0)", "termination": "half a plane of LiAg, with LiSn at 1.64 Å beneath it as cut"}, "method": {"name": "r²SCAN on a slab", "program": "dft", "known_error": "In our r²SCAN tests, work functions were 0.2 eV too low on average and up to 0.7 (37 faces of 16 crystals), and five elements' mean surface energies within 21% of measurement; compounds' are untested."}, "notes": ["The surface stress is rough: in our test on one face of a metal, it went from 0.8 to 1.9 N/m with the mesh and the thickness.", "The cut leaves half of one plane on each side, and a face that ends in a whole plane can have very different values.", "The cut breaks 28.0 Li–Ag (2.83 to 3.27 Å), 18.7 Li–Sn (2.83 to 3.27 Å), 9.3 Ag–Sn (2.83 Å) and 9.3 Li–Li (2.83 Å) bonds per nm², for the two new faces together.", "The slab is bare and stoichiometric. A learned potential (PET-OMat) chose its cut and starting positions, from which r²SCAN relaxed it. A reconstruction may have been missed, and no other thickness was tried.", "The values leave out spin–orbit coupling."], "values": {"surface_energy_J_per_m2": 0.91, "work_function_eV": 3.39, "tensile_surface_stress_averaged_over_directions_N_per_m": 0.7, "outer_atoms_move_out_from_slab_middle_A": {"Li": 0.03, "Ag": -0.44}}, "structure": {"cell": {"a": 6.543}, "sites": [["Li", "4a", 0, 0, 0], ["Li", "4c", 0.25, 0.25, 0.25], ["Ag", "4b", 0.5, 0.5, 0.5], ["Sn", "4d", 0.75, 0.75, 0.75]], "relaxed_in": "r²SCAN", "starting_structure": "a measured one from the Crystallography Open Database", "slab": {"atoms": 40, "thickness_A": 16.4, "surface_cell": {"a": 6.54, "b": 6.54, "gamma": 90.0}}}, "ground_state": {"method": "r²SCAN", "program": "dft", "energy_above_hull_meV_per_atom": 0, "magnetic_order": "none"}, "notes_on_the_results": {"notes": ["Another cut of this face gives 0.92 J/m², as the mean of its two sides."]}, "run_times": {"this_property": ["The learned potential PET-OMat, first guess at the structure, which DFT may not use (4 atoms): 8 s on 4 vCPUs (Intel Xeon).", "The learned potential PET-OMat, screening and relaxations of candidate slabs, 3 runs (at most 112 atoms): from 17 s (1 face) to 59 s (8 faces) on 16 vCPUs, summing to 2.2 min.", "r²SCAN relaxation in a fixed cell (16 atoms, 64 k-points, cell with vacuum, 4 steps): 17 s on 4 vCPUs (AMD EPYC 9R45).", "r²SCAN relaxation in a fixed cell, 4 runs (cell with vacuum): from 36 s (32 atoms, 40 k-points, 4 steps) to 81 s (40 atoms, 36 k-points, 4 steps) on 16 vCPUs, summing to 3.6 min.", "r²SCAN single point, 7 runs: from 30 s (16 atoms, 144 k-points, cell with vacuum) to 2.2 min (8 atoms, 1,620 k-points) on 4 vCPUs, summing to 9.7 min.", "r²SCAN single point, 3 runs (cell with vacuum): from 39 s (20 atoms, 144 k-points) to 86 s (40 atoms, 81 k-points) on 16 vCPUs (Intel Xeon), summing to 2.8 min.", "Together these used 3.0 vCPU-hours.", "These runs were for 5 cuts of its faces together."]}}